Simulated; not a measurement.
{"material": "amorphous Si₇₀P₃₀ oxide", "nominal_atomic_percent": {"O": 68.25, "P": 9.52, "Si": 22.22}, "how_its_cells_were_made": "The learned potential PET-MAD-S 1.6 cooled 6 melts of about 104 atoms (starting temperature 3900 to 4500 K) at 85 to 99 K/ps, with its pressure corrected to DFT's, to 45% of their starting temperature, and then to 300 K in a few ps. VASP, in r²SCAN+rVV10 without spin, then relaxed each glass's atoms and volume at 0 K. Springs kept the hot anions from pairing. So fast a quench leaves more disorder than a real glass has, and the composition may really crystallise or unmix.", "cells": 6, "density": {"method": "The volume that VASP's r²SCAN+rVV10 gave after the learned potential's quench.", "known_error": "It was 4% from the measured density (root mean square) in 45 oxide glasses and dense films.", "g_per_cm3": 2.39}, "thermal_conductivity": {"method": "Calculated by the harmonic theory of Allen and Feldman, in r²SCAN+rVV10 without spin, by our plane-wave PAW DFT code. That relaxed each cell's atoms again at its volume, to 0.003 eV/Å, and found its force constants by perturbation theory, at 500 eV and Γ. They were interpolated to 4×4×4 wavevectors, with the long-ranged forces of the Born charges. A mode's diffusivity sums its couplings to the others by the heat flux, and we gave that sum's delta function a Gaussian's standard deviation of 1.4 to 1.5 meV, which is four spacings of the lower half of the modes. The modes have Bose–Einstein statistics, and the structure is frozen at every temperature. Anharmonicity, the long free paths of sound waves, any electrons' heat and a film's interfaces are left out.", "known_error": "It usually reads low, and it failed its check on films. For about 55 bulk oxide glasses at room temperature, it gave a median 0.8 of the measured value, and 0.65 to 1.1 for eight in ten. About a quarter of those were measured as diffusivities, which we multiplied by our own heat capacities. For 19 oxide and nitride films the median was 0.8 too, but that range was 0.5 to 1.6, and it predicted the changes between one laboratory's films no better than assuming none. In–Zn and In–Ga–Zn oxides read 0.45 to 0.75, and no oxide of Hf or Zr could be checked. Other temperatures are nearly unchecked, and the cold values can be much lower still, as Si₃N₄'s was at 100 K.", "numerical_tests": "In tests on three to fourteen oxide cells each, other k-points, a higher cutoff or HSE06 moved the value at 300 K by under 2%. Twice the atoms moved Al₂O₃'s by 2%, and SiO₂'s by −1 ± 8%. VASP's force constants, with our own sum, agreed within 3% in two cells.", "cautions": ["Some of these results are doubtful; see the notes after them."], "at_300_k_w_per_m_k": 0.832, "its_standard_error_over_the_cells": 0.03, "by_cell_at_300_k_w_per_m_k": {"1": 0.868, "2": 0.784, "3": 0.924, "4": 0.825, "5": 0.747, "6": 0.846}, "thermal_diffusivity_at_300_k_mm2_per_s": 0.477, "by_temperature_w_per_m_k": {"100 K": 0.415, "150 K": 0.574, "200 K": 0.687, "250 K": 0.77, "300 K": 0.832, "400 K": 0.919, "500 K": 0.975, "600 K": 1.01}, "notes_on_the_results": {"cautions": ["In cells 1 and 6, some interpolated modes away from Γ are imaginary, and are left out."]}}, "minimum_thermal_conductivity": {"method": "Cahill and Pohl's formula, for comparison, with the speeds of sound from Voigt's averages of VASP's r²SCAN+rVV10 elastic constants. For those a learned potential proposed how the ions follow a strain.", "known_error": "For about 75 oxides and nitrides, the value at 300 K was a median 1.0 times the measured one, and 0.7 to 1.6 for eight in ten. Such cells' Young's moduli average about a fifth under the measured ones, so the speeds are probably a tenth low.", "longitudinal_and_transverse_speeds_km_per_s": [5.7, 3.33], "at_300_k_w_per_m_k": 1.0, "at_high_temperature_w_per_m_k": 1.2}, "thermodynamics": {"method": "Our harmonic sums over the same r²SCAN+rVV10 modes of our DFT code, at constant volume.", "known_error": "They weren't checked against measurements. They leave out anharmonicity, expansion, the glass transition and the configurational entropy.", "heat_capacity_j_per_g_k": {"100 K": 0.264, "150 K": 0.411, "200 K": 0.536, "250 K": 0.641, "300 K": 0.73, "400 K": 0.867, "500 K": 0.962, "600 K": 1.03}, "vibrational_entropy_at_300_k_j_per_k_and_mole_of_atoms": 14.3, "zero_point_energy_mev_per_atom": 106.0}, "vibrations": {"method": "Our sums over the same harmonic r²SCAN+rVV10 modes and Allen–Feldman diffusivities of our DFT code, with the cells pooled. A participation ratio is 1 where all atoms share a mode's energy equally.", "known_error": "They weren't checked against measurements. In four cells of various glasses, VASP's wavenumbers agreed within about 5 cm⁻¹ (root mean square). So small a cell describes the lowest band poorly, and overstates a localised mode's participation ratio.", "columns": ["per cent of the modes", "their mean diffusivity in mm²/s", "per cent of the conductivity at 300 K", "their mean participation ratio at Γ", "per cent of the infrared intensity at Γ, by the Born charges of every cell"], "by_wavenumber_per_cm": {"0 to 100": [6.7, 0.821, 19.3, 0.46, 0.1], "100 to 200": [11.5, 0.675, 26.5, 0.49, 0.4], "200 to 300": [10.8, 0.567, 19.4, 0.47, 0.7], "300 to 400": [12.5, 0.421, 14.9, 0.47, 3.7], "400 to 500": [12.1, 0.3, 8.9, 0.44, 11.5], "500 to 600": [6.2, 0.237, 3.1, 0.38, 4.0], "600 to 700": [5.1, 0.315, 2.7, 0.38, 2.6], "700 to 800": [6.7, 0.283, 2.5, 0.3, 4.4], "800 to 900": [5.8, 0.16, 1.0, 0.22, 4.3], "900 to 1000": [3.2, 0.071, 0.2, 0.08, 12.1], "1000 to 1100": [6.9, 0.163, 0.7, 0.18, 33.7], "1100 to 1200": [7.1, 0.234, 0.7, 0.21, 14.9], "1200 to 1300": [3.1, 0.185, 0.2, 0.12, 3.7], "1300 to 1400": [2.6, 0.06, 0.0, 0.05, 3.9]}}, "dielectric_response": {"method": "Perturbation theory in r²SCAN+rVV10 by our DFT code, on a shifted 2×2×2 mesh, with the ions' part from the harmonic modes at Γ. One soft mode can dominate that part in a cell, so these are medians over every cell.", "known_error": "These weren't themselves checked against measurements. In 356 oxide cells both constants were a median 2% above those of a method in VASP, whose static constant erred by about 25% against measured oxides. That one was 1.6 to 1.8 times too high for five of nine films with much La or Zr, and only 0.4 to 0.6 of the four highest measured constants, those of Nb₂O₅, SrTa₂O₆, LaLuO₃ and a bismuth borate.", "electronic_dielectric_constant": 2.26, "static_dielectric_constant": 4.32, "mean_born_charges_e": {"O": -1.56, "P": 3.42, "Si": 3.35}}, "run_times": ["r²SCAN+rVV10 relaxation, perturbation theory with a field and Allen–Feldman sums in our DFT code, 6 runs (101 to 104 atoms): 335 to 456 s each on 16 vCPUs (AMD EPYC)."]}